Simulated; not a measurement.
{"formula": "Ag2NpO4", "space_group": "C2/m", "property": "effective masses", "method": {"name": "r²SCAN without spin–orbit coupling or phonons, as the bare bands' conductivity masses, averaged over each edge's carriers at 300 K", "program": "The DFT code and BoltzTraP2 26.3.1"}, "notes": ["A carrier's mass is the harmonic mean over directions.", "The distance to the next band is the least at one k-point, among the states within 0.1 eV of the edge.", "The masses are averaged over magnetic domains.", "The moments are held in their order, which a real crystal may have lost at 300 K. Another order, even of nearly the same energy, can halve or double a heavy mass.", "Values are capped at 50 mₑ. A heavier mass is only rough, and the interpolation's noise can make it far too light.", "In reality an actinide's 5f bands are much changed by spin–orbit coupling and by correlation, which are left out, so the figures for any edge that is made of them are only a rough guide.", "The remaining notes are on the crystal's structure and ground state.", "A partly filled 5f shell has several states in r²SCAN, and a calculation can end in one that is up to 0.1 eV per atom above the lowest, with another gap and another ranking of the magnetic orders.", "The ground state's moments on neptunium are the spins alone, without the orbital moments that spin–orbit coupling brings. The real moments on neptunium, and their order, may be quite different, or they may vanish.", "r²SCAN puts the filled 5f levels of neptunium too high and the empty ones too low, so the real gap may be much wider than r²SCAN's, as it was by 1.5 to 2 eV in our tests of three dioxides.", "With spin–orbit coupling a gap in r²SCAN is usually too narrow, so it needn't be nearer the real one than the gap without.", "r²SCAN can choose the wrong magnetic order, or give one to a crystal that really has none."], "caution": "Some of these results are doubtful; see the notes after them.", "values": {"electron_mass_mₑ": 5.3, "electron_masses_by_direction_mₑ": {"along b": 2.0, "along c": 14, "normal to the bc plane": "over 50"}, "electron_density_of_states_mass_mₑ": 11, "effective_density_of_conduction_states_at_300_K_per_cm3": 8.8e+20, "distance_to_the_next_conduction_band_of_its_spin_eV": 0.01, "hole_mass_mₑ": 4.8, "hole_masses_by_direction_mₑ": {"at 9° from a": 2.8, "at 9° from the normal to the ab plane": 5.4, "along b": 13}, "hole_density_of_states_mass_mₑ": 5.9, "effective_density_of_valence_states_at_300_K_per_cm3": 3.6e+20, "distance_to_the_next_valence_band_of_its_spin_eV": 0.02}, "structure": {"cell": {"a": 12.771, "b": 3.489, "c": 5.121, "beta": 114.5}, "sites": [["Ag", "4i", 0.299, 0, 0.2621], ["Np", "2a", 0, 0, 0], ["O", "4i", 0.142, 0, 0.3386], ["O", "4i", 0.4432, 0, 0.1581]], "relaxed_in": "r²SCAN", "starting_structure": "a calculated one from the Alexandria database"}, "ground_state": {"method": "r²SCAN", "program": "dft", "energy_above_hull_meV_per_atom": 0, "magnetic_order": "antiferromagnetic"}, "notes_on_the_results": {"notes": ["Electrons: 2.00 mₑ along b, 14.2 along c and 640 normal to the bc plane, with a harmonic mean of 5.25. Their density-of-states mass, with all bands and valleys, is 10.7 mₑ. At the edge's own wavevector, the next band of its spin lies 0.07 eV higher. Among the states within 0.1 eV of the edge, that vertical distance falls to about 0.01 eV.", "HSE06 puts a band edge in another valley, so the masses may differ from these.", "The gap of these bands, 1.29 eV, is well under HSE06's, 2.53, so their edges may be other states than the real ones, or have other shapes.", "The magnetic cell is twice as large as the crystal's primitive cell. That folds the bands, so the next band can be the same one, brought from another wavevector."], "on_the_method": {"known_error": "We have no test on magnets or on bands as narrow as its electrons' and holes', whose masses depend strongly on the functional, and whose real carriers often hop as small polarons."}}, "run_times": {"this_property": ["r²SCAN single point with band energies, 5 runs (14 atoms, 240 k-points, spin-polarised): from 37 s (bands at 21 k-points) to 83 s (bands at 320 k-points) on 16 vCPUs, summing to 5.4 min.", "BoltzTraP2, band interpolation and Boltzmann transport (14 atoms, 16 bands, 425 irreducible k-points): 13 s on 4 vCPUs (AMD EPYC).", "Together these used 87 vCPU-minutes."]}}